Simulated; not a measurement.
{"formula": "Hf5ZrN5", "space_group": "C2/m", "property": "Bader charges", "method": {"name": "r²SCAN, with Bader's analysis of the density", "program": "our DFT code", "known_error": "In our tests on over 100 crystals, our DFT code's and VASP's mean charges of an element differed by 0.01 e in the median, and by about 0.3 e at most, in perchlorates, where our DFT code's match a calculation with all the electrons."}, "notes": ["Sites are numbered by element in the order of the structure's list, and are given only where an element's atoms differ by 0.05 e or more.", "A Bader charge is not an oxidation state: in a salt it's usually smaller, and in an alloy it also counts how the atoms share the space.", "Our own script averages the atoms' charges, and gives any maximum of the density on a bond between two like atoms of a non-metal or metalloid to those atoms.", "Electrons between the atoms, as in an electride, count as an atom's unless the density has a maximum there.", "The values leave out spin–orbit coupling."], "values": {"mean_charges_e": {"Hf": 1.61, "Zr": 1.98, "N": -2.0}, "charges_of_unlike_sites_e": {"Hf1": 1.08, "Hf2": 1.77, "Hf3": 1.71}, "mean_basin_volumes_Å3": {"Hf": 13.6, "Zr": 11.3, "N": 12.1}}, "structure": {"cell": {"a": 10.1, "b": 4.577, "c": 6.377, "beta": 108.61}, "sites": [["Hf", "2a", 0, 0, 0], ["Hf", "4i", 0.3309, 0, 0.168], ["Hf", "4i", 0.3316, 0, 0.6646], ["Zr", "2c", 0, 0, 0.5], ["N", "2d", 0, 0.5, 0.5], ["N", "4i", 0.1686, 0, 0.8357], ["N", "4i", 0.1712, 0, 0.3354]], "relaxed_in": "r²SCAN", "starting_structure": "a calculated one from the Alexandria database"}, "ground_state": {"method": "r²SCAN", "program": "our DFT code", "energy_above_hull_meV_per_atom": 49, "magnetic_order": "none"}, "run_times": {"this_property": ["Our DFT code, r²SCAN single point with Bader charges (11 atoms, 675 k-points): 22 s on 16 vCPUs (AMD EPYC)."]}}